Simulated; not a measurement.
{"formula": "Rb6PuO6", "space_group": "R-3", "property": "band gap", "method": {"name": "HSE06, without phonons or spin–orbit coupling", "program": "dft", "known_error": "We have no test on such magnets, and in our tests on four magnetic dioxides of actinides HSE06 missed the measured gap by 0.3 eV on average."}, "notes": ["The least direct gap is taken within one spin.", "HSE06's band edges were sought on its k-mesh, at points where the ground state's bands lie at or near their edges, and where its own levels pointed to a narrower gap. So a place that symmetry doesn't fix is usually taken from those bands, and is only rough.", "Spin–orbit coupling, which is left out, splits a partly filled f shell, and may change this gap markedly.", "Coordinates of k are in the reciprocal axes of the conventional cell.", "The remaining notes are on the crystal's structure and ground state.", "A partly filled 5f shell has several states in r²SCAN, and a calculation can end in one that is up to 0.1 eV per atom above the lowest, with another gap and another ranking of the magnetic orders.", "r²SCAN puts the filled 5f levels of plutonium too high and the empty ones too low, so the real gap may be much wider than r²SCAN's, as it was by 1.5 to 2 eV in our tests of three dioxides.", "r²SCAN can choose the wrong magnetic order, or give one to a crystal that really has none."], "caution": "The crystal's structure or ground state is in some doubt; see the notes after the results.", "structure": {"cell": {"a": 10.455, "c": 8.869}, "sites": [["Rb", "18f", 0.0475, 0.2549, 0.6666], ["Pu", "3a", 0, 0, 0], ["O", "18f", 0.0342, 0.178, 0.138]], "relaxed_in": "r²SCAN", "starting_structure": "a guess, made by putting other elements into another crystal's structure, and relaxing or resizing it with learned potentials"}, "values": {"band_gap_eV": 2.63, "gap_type": "indirect", "valence_top_at": "zone-boundary point k = (0, 1, 0.5)", "conduction_bottom_at": "near k = (0.33, 0.07, 0.23)", "least_direct_gap_eV": 2.72, "least_direct_gap_at": "near k = (0.33, 0.07, 0.23)", "band_gap_with_spin_orbit_eV": null}, "ground_state": {"method": "r²SCAN", "program": "dft", "energy_above_hull_meV_per_atom": 0, "band_gap_eV": 0.93, "band_gap_with_spin_orbit_eV": 1.28, "magnetic_order": "ferromagnetic", "kind_of_order_is_decided_in_this_method": false}, "notes_on_the_results": {"notes": ["Both edges belong to the majority spin.", "HSE06 with spin–orbit coupling isn't set up here for magnets. The change that the coupling makes in r²SCAN would leave a gap of 2.98 eV, but what it does to this partly filled shell there needn't hold in HSE06.", "The remaining notes are on the crystal's structure and ground state.", "The ground state's moments on plutonium are the spins alone, without the orbital moments that spin–orbit coupling brings. The real moments on plutonium, and their order, may be quite different, or they may vanish.", "The magnetic order is undecided, since the lowest states are too close to rank with confidence.", "In a run with spin–orbit coupling, the spin density nearly cancels within each atom and over the cell, but it doesn't vanish. The magnetic orders were compared without the coupling, which can change which is lowest.", "A run with spin–orbit coupling can settle in several states, so it was started both afresh and from the saved density of a run without the coupling. A further start, from very small moments on Pu, ended 59 meV per Pu atom below the lower of those, which had a gap of 0.67 eV. So that further start gives the values with the coupling. In the state that is given, Pu's spin density nearly cancels within the atom, so its moment may exist only without the coupling. These starts can't rule out a still lower state. Each run that read the density was on the DFT code, and its time includes a repeat of the run that saved it."]}, "run_times": {"this_property": ["HSE06 single point with band energies, 2 runs (13 atoms, 3×3×3 k-mesh, bands at 5 k-points, spin-polarised): 3.4 to 9.1 min each on 16 vCPUs (Intel Xeon).", "PBEsol+U single point, 2 runs (13 atoms, 3×3×3 k-mesh, spin-polarised): 11 to 26 s each on 4 vCPUs (Intel Xeon).", "PBEsol+U search for the lowest filling of the orbitals (13 atoms, 3×3×3 k-mesh, spin-polarised, light settings): 5.9 min on 4 vCPUs (Intel Xeon).", "Together these used 3.8 vCPU-hours."]}}